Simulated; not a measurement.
{"film": "amorphous In–Ga–Zn oxide (In:Ga:Zn = 1:4:1)", "defect": "one added H", "method": "Plane-wave PAW DFT in VASP 6.6.1, with the potentials In_d, Ga_d_GW, Zn, O and H, at 450 eV, in a periodic amorphous cell of about 72 metal atoms, made self-consistent at the one k-point (¼, ¼, ¼). Each run begins with a rough one in PBEsol, which in a charged cell gives a BRMIX warning, as it starts from neutral atoms. Every run is a single point at a structure that r²SCAN relaxed in our DFT code, in a cell that a learned potential had quenched. A defect's structure is a minimum from a search about one site. It needn't be the lowest there, nor its charge the stable one. The cell has one defect for about 100 O, and a uniform background cancels any charge. Its O are matched to the perfect film's by the least movement, which also names any vacant site, and a distance from the defect is from the nearest of that site and its H. r²SCAN and LAK are meta-GGAs, and HSE06 is a screened hybrid. A quadrupole coupling, as NMR sees it, is C_Q = eQV_zz/h, where V_zz is the largest principal value in size of the electric field gradient at the nucleus, with the atoms at rest and no spin. η is that tensor's asymmetry, from 0 to 1, and near 1 the sign of C_Q means little. Q is 2.85783 for ²H, −25.58 for ¹⁷O, 772 for ¹¹⁵In, 107 for ⁷¹Ga and 122 for ⁶⁷Zn, in mb (Pyykkö, Mol. Phys. 116, 1328, 2018), the last good to 8%. The cores are frozen, so their polarisation is left out. The atoms described are any H, any hydroxyl's O, the nearest metal to any H on metal and, where electrons are trapped, the nearby metal or pair of metals whose spheres gain most s electrons in r²SCAN. Beside an H, those must also match the metals that hold the electrons in our DFT code. If that leaves no O or no metal, the most changed one is added, which is that within 4 Å whose 1s level the defect moves most, up or down. In, Ga and Zn count as bonded to O within 2.65, 2.35 and 2.5 Å, and to H within 2.45, 2.2 and 2.25, and H to O within 1.3.", "film's_making": "The film is modelled by 8 cubic, periodic and stoichiometric cells of 174 atoms, with no surface and no hydrogen of their own. A learned potential cooled each from a melt, at 10 K/ps from 1,900 to 700 K, at no pressure. r²SCAN relaxed the cells to zero pressure, though a cube keeps a shear stress of about 1 GPa, and aged them: it put a vacancy (neutral, and +2) or a proton at each O, or a hydride beside each metal atom, relaxed, undid that and relaxed again, and kept any form that was over 0.04 eV lower with no O–O or metal–metal bond. A wider search can still find lower ones. A sputtered or ALD film isn't made so, and its structure may differ.", "known_errors": "Against PySCF's r²SCAN with all electrons in 11 small molecules, the gradients at In, Ga and Zn were on average 10 to 12% too small with the usual potentials, and 2 to 4% with semicore ones, which free the next s and p shells. With either they were about 4% too small at O, and 3% too large at H. In four cells of amorphous InGaZnO₄, semicore potentials raised In's by 10%, Ga's by 9% and Zn's by 4%. No value here is corrected for that. In five defects' cells with the usual potentials, a cutoff of 600 eV or four k-points moved an element's in r²SCAN by under 1% on average. No larger cell was tried, and no second code has repeated a film.", "lab_check": "Against seven measured couplings of Zn, Ga and O in crystalline oxides and hydroxides, r²SCAN's median miss was 20%, which misses our bar of 15%, LAK's 20% and HSE06's 18%. r²SCAN's were 20 to 26% too small at three Ga, 43% at the one Zn, and up to 17% too large at three O. With semicore potentials, which we tried afterwards, its median miss was 18%. We found none at In or H, or in a film.", "series": "Quadrupole couplings: added H atoms in amorphous In–Ga–Zn oxide (In:Ga:Zn = 1:4:1)", "cell": {"name": "cell 8, site 169", "atoms_with_no_defect": "In12 Ga48 Zn12 O102", "side_Å": 12.8, "film's_density_g/cm³": 5.53}, "charge": "−1", "hydrogen_is": "H on metal", "atoms_within_4_Å_of_the_defect_or_described_below,_by_their_numbers_in_this_cell,_xyz_in_Å": "H 174: 0.00 0.00 0.00; In 10: -0.86 0.85 1.34; Ga 39: 1.22 -0.53 -1.78; O 149: 2.33 -0.11 -0.32; Ga 36: 1.98 -0.47 1.50; O 172: -1.75 -1.92 -0.02; O 171: 0.57 1.08 -2.36; O 127: 0.28 -2.09 -1.62; O 95: 0.60 -0.03 2.64; Ga 58: 0.08 -2.71 0.23; O 122: -2.42 1.27 -0.13; In 11: -1.52 1.11 -2.13; O 169: 1.60 -2.36 1.26; O 161: -0.15 2.72 1.74; Zn 67: -3.18 -0.60 0.52; Ga 12: -1.58 -2.28 -1.89; Zn 61: 2.61 1.98 -0.86; O 100: -2.39 -0.27 2.40; O 131: -2.48 -0.72 -2.29; O 154: 2.75 2.11 1.06; O 150: -0.74 3.65 -0.91; O 83: -1.01 -3.23 1.87", "about_this_form": ["A wider search in r²SCAN has since found a lower form at this site and charge.", "This form came from a search for H on metal, which usually isn't the lowest at this charge: in r²SCAN a hydroxyl beside a metal–metal bond is often lower.", "The film doesn't go back once this defect is undone, so its changes include a lasting rearrangement."], "nuclei": [{"nucleus": "²H of atom 174", "is": "an H on metal", "neighbours_(and_how_many_O_each_metal_has)": "In at 1.80 Å (4 O); nearest O at 2.35 and 2.60 Å", "C_Q_MHz": {"r²SCAN": 0.056, "LAK": 0.058, "HSE06": 0.057}, "η": {"r²SCAN": 0.17, "LAK": 0.17, "HSE06": 0.17}}, {"nucleus": "¹⁷O of atom 131", "is": "the most changed O within 4 Å", "neighbours_(and_how_many_O_each_metal_has)": "Ga at 1.85 Å (5 O), Ga at 1.85 Å (5 O), In at 2.07 Å (5 O)", "from_the_defect_Å": 3.45, "in_the_perfect_film": "Ga at 1.81 Å (4 O), Ga at 1.87 Å (5 O), In at 2.09 Å (5 O)", "moved_from_there_Å": 0.19, "in_the_perfect_film_in_r²SCAN": {"C_Q_MHz": 4.58, "η": 0.15}, "C_Q_MHz": {"r²SCAN": 4.66, "LAK": 4.35, "HSE06": 4.87}, "η": {"r²SCAN": 0.62, "LAK": 0.63, "HSE06": 0.62}}, {"nucleus": "¹¹⁵In of atom 10", "is": "the nearest metal to an H on metal", "neighbours": "O at 2.04, 2.15, 2.18 and 2.18 Å; H at 1.80 Å; nearest metal Zn at 2.85 Å", "from_the_defect_Å": 1.8, "in_the_perfect_film": "O at 2.05, 2.11, 2.12, 2.16 and 2.19 Å; nearest metal Zn at 2.91 Å", "moved_from_there_Å": 0.13, "in_the_perfect_film_in_r²SCAN": {"C_Q_MHz": 200, "η": 0.18}, "C_Q_MHz": {"r²SCAN": -95, "LAK": -95, "HSE06": -99}, "η": {"r²SCAN": 0.35, "LAK": 0.34, "HSE06": 0.37}}], "other_atoms_within_4_Å": {"columns": "the atom (and its neighbours), its distance from the defect in Å, C_Q in MHz in the perfect film in r²SCAN, the same here in r²SCAN, LAK and HSE06, and η here in r²SCAN", "rows": ["Ga 39 (4 O, was 5 O) 2.22 -7.2 16.4 16.6 17.1 0.86", "O 149 (Ga3Zn) 2.35 -3.83 -4.04 -3.92 -4.16 0.66", "Ga 36 (4 O) 2.52 13.9 17.3 17.5 18.1 0.58", "O 172 (Ga3Zn, was InGa2) 2.60 3.40 -3.21 -3.17 -3.25 0.08", "O 171 (InGaZn) 2.66 4.15 4.45 4.24 4.65 0.55", "O 127 (Ga3) 2.66 4.00 5.12 4.88 5.21 0.37", "O 95 (InGa2) 2.71 6.35 5.98 5.60 6.19 0.91", "Ga 58 (5 O) 2.72 13.3 -8.6 -8.7 -9.0 0.12", "O 122 (In2Zn2) 2.73 2.08 2.08 1.95 2.16 0.30", "In 11 (5 O) 2.84 -197 -189 -187 -199 0.34", "O 169 (InGa2Zn) 3.12 1.73 2.87 2.70 2.99 0.64", "O 161 (InGaZn) 3.23 4.90 4.74 4.39 4.95 0.60", "Zn 67 (4 O) 3.28 -27.2 -18.2 -18.5 -18.8 0.39", "Ga 12 (5 O, was 4 O) 3.35 17.9 16.0 15.9 16.3 0.45", "Zn 61 (4 O) 3.39 34.8 34.6 35.2 34.8 0.40", "O 100 (In2Zn2) 3.40 1.93 2.77 2.54 2.94 0.50", "O 154 (GaZn2) 3.62 4.44 3.80 3.68 3.87 0.45", "O 150 (InGa2) 3.84 4.15 4.16 3.94 4.27 0.18", "O 83 (In2Ga2) 3.86 3.99 4.28 4.01 4.49 0.35"]}, "run_times": ["r²SCAN ground state, with core levels and field gradients, in VASP, 2 runs (174 to 175 atoms): 640 to 799 s each on 16 vCPUs (AMD EPYC, Intel Xeon).", "LAK ground state, with core levels and field gradients, in VASP (175 atoms): 795 s on 16 vCPUs (Intel Xeon).", "HSE06 ground state, with core levels and field gradients, in VASP (175 atoms): 3,088 s on 16 vCPUs (Intel Xeon)."]}